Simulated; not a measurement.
{"formula": "Ga(NH3)F3", "space_group": "Aem2", "property": "electronic permittivity and Born charges", "method": {"name": "HSE06 perturbation theory, with the ions held, on the structure from r²SCAN+rVV10", "program": "dft", "known_error": "In our tests of HSE06 on 19 crystals without moments, the electronic permittivity was typically 2% from the measured one, and at worst 35% too low, but no tested crystal was molecular or hydrogen-bonded."}, "notes": ["The indices and the reflectance, at normal incidence, hold well below the gap and above the vibrations, and the polarisability is by Clausius and Mossotti's relation. A single permittivity is a mean over directions, and the single index and the reflectance follow from the mean electronic permittivity. The principal indices are listed lowest first, and the birefringence is their spread.", "Tensors have x along a and y in the plane of a and b, and a Born tensor is that of the atom at its site's listed position, with a row for each direction of the field. An element's sites are numbered in the structure's order.", "The remaining notes are on the crystal's structure and ground state.", "The gap in r²SCAN+rVV10 is typically 20 to 30% too narrow, by our tests."], "caution": "Some of these results are doubtful; see the notes after them.", "values": {"electronic_permittivity": 2.23, "refractive_index": 1.49, "principal_refractive_indices": [1.487, 1.494, 1.495], "birefringence": 0.008, "reflectance_below_the_gap": 0.039, "electronic_polarisability_Å3_per_formula_unit": 4.87, "electronic_permittivity_tensor": [[2.21, 0, 0], [0, 2.23, 0], [0, 0, 2.23]], "born_charges_e": [{"site": "Ga", "mean": 3.15, "tensor": [[3.25, 0, 0.15], [0, 3.24, 0], [-0.01, 0, 2.96]]}, {"site": "N", "mean": -0.85, "tensor": [[-0.79, 0, 0.08], [0, -0.82, 0], [0.09, 0, -0.92]]}, {"site": "H1", "mean": 0.41, "tensor": [[0.62, 0, -0.08], [0, 0.27, 0], [-0.23, 0, 0.34]]}, {"site": "H2", "mean": 0.4, "tensor": [[0.32, -0.03, -0.02], [-0.07, 0.55, -0.05], [0.04, -0.16, 0.31]]}, {"site": "F1", "mean": -1.17, "tensor": [[-1.29, 0.61, 0], [0.65, -1.35, 0], [0, 0, -0.88]]}, {"site": "F2", "mean": -1.18, "tensor": [[-1.4, 0.7, 0], [0.67, -1.35, 0], [0, 0, -0.8]]}, {"site": "F3", "mean": -1.15, "tensor": [[-1.03, 0, -0.1], [0, -1.09, 0], [-0.03, 0, -1.31]]}]}, "structure": {"cell": {"a": 5.416, "b": 5.428, "c": 9.566}, "sites": [["Ga", "4c", 0.2514, 0.25, 0], ["N", "4c", 0.2022, 0.25, 0.2038], ["H", "4c", 0.0198, 0.25, 0.2319], ["H", "8d", 0.2813, 0.0981, 0.2481], ["F", "4a", 0, 0, 0.4765], ["F", "4b", 0.5, 0, 0.0175], ["F", "4c", 0.2951, 0.25, 0.8087]], "relaxed_in": "r²SCAN+rVV10", "starting_structure": "a measured one from the Crystallography Open Database"}, "ground_state": {"method": "r²SCAN+rVV10", "program": "dft", "energy_above_hull_meV_per_atom": 0, "magnetic_order": "none"}, "notes_on_the_results": {"notes": ["Light that passes straight through the layers has indices of 1.487 and 1.494, which differ by 0.007.", "The structure's stability wasn't tested in HSE06. In r²SCAN+rVV10 a vibration at Γ is imaginary, at 57i cm⁻¹."]}, "run_times": {"this_property": ["HSE06 single point (16 atoms, 16 k-points): 10 s on 16 vCPUs (AMD EPYC).", "HSE06 DFPT permittivity and Born charges with their ground state (16 atoms, 16 k-points, further k-points of its own for the field's response): 28 s on 16 vCPUs (AMD EPYC).", "Together these used 10 vCPU-minutes."]}}